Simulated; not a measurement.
{"formula": "Mn4B2S6O25", "space_group": "P-3", "property": "surface energy and band edges", "of": {"face": "(1 0 -1 0)", "terminations": ["O, with O at 0.43 Å beneath it as cut", "2 O, with O at 0.24 Å beneath it as cut"]}, "method": {"name": "r²SCAN+U (U = 1.7 eV on Mn) on a slab, with HSE06 for the band edges that are marked so", "program": "dft", "known_error": "Magnets with a gap are untested, and on ten faces of other crystals ionisation energies were on average 0.8 eV too low in r²SCAN and 0.4 eV off in HSE06, and up to 1.7 and 1.1 too low. No slab in those tests had a U."}, "notes": ["The slab was started in the crystal's magnetic order, and no other was tried at the face.", "The band edges are the crystal's own, and leave out the face's states in the gap, which either side may hold.", "The moments are sizes, for each element's outermost atoms, however deep those lie. Each is within a sphere whose radius is about 0.4 of its atom's shortest bond, so a change in that bond at the face changes the value by that alone.", "The cut isn't flat, but goes round some atoms.", "The cut breaks 6.3 Mn–O (2.11 to 2.25 Å) and 3.2 B–O (1.51 Å) bonds per nm², for the two new faces together.", "The slab's two sides differ, so its energy and stress are their means, and any pair of numbers is in the order of the terminations.", "With a U, the d or f electrons at a face may have several states, and no other was sought.", "The slab is bare and stoichiometric. A learned potential (PET-OMat) chose its cut and starting positions, from which r²SCAN+U relaxed it, with its middle held. A reconstruction may have been missed.", "The remaining notes are on the crystal's structure and ground state.", "In our tests on oxides of divalent Mn or Ni, the gap in r²SCAN with a U was mostly too narrow, by up to 1.8 eV.", "r²SCAN+U can choose the wrong magnetic order, or give one to a crystal that really has none."], "caution": "Some of these results are doubtful; see the notes after them.", "values": {"mean_surface_energy_J_per_m2": 0.61, "ionisation_energy_eV": [7.81, 8.76], "electron_affinity_eV": [2.37, 3.33], "ionisation_energy_hse06_eV": [8.57, 9.56], "electron_affinity_hse06_eV": [1.96, 2.96], "filled_surface_states_above_valence_top_eV": 0.53, "empty_surface_states_below_conduction_bottom_eV": 0.87, "mean_tensile_surface_stress_averaged_over_directions_N_per_m": 0.2, "outer_atoms_move_out_from_slab_middle_A": [{"O": -0.02}, {"O": {"least": -0.05, "greatest": 0.07}}], "moment_within_spheres_of_topmost_atoms_μB": [{"Mn": 4.03}, {"Mn": 4.21}], "their_moment_within_spheres_in_the_crystal_μB": [{"Mn": 4.25}, {"Mn": 4.25}]}, "structure": {"cell": {"a": 8.132, "c": 7.786}, "sites": [["Mn", "2d", "1/3", "2/3", 0.0441], ["Mn", "2d", "1/3", "2/3", 0.4571], ["B", "2c", 0, 0, 0.1738], ["S", "6g", 0.0387, 0.345, 0.7509], ["O", "1a", 0, 0, 0], ["O", "6g", 0.0605, 0.87, 0.2535], ["O", "6g", 0.1178, 0.6109, 0.2506], ["O", "6g", 0.1502, 0.4146, 0.9082], ["O", "6g", 0.1535, 0.418, 0.5963]], "relaxed_in": "r²SCAN+U (U = 1.7 eV on Mn)", "starting_structure": "a calculated one from the Open Quantum Materials Database", "slab": {"atoms": 111, "thickness_A": 21.1, "surface_cell": {"a": 7.79, "b": 8.13, "gamma": 90.0}}}, "ground_state": {"method": "r²SCAN+U", "program": "dft", "energy_above_hull_meV_per_atom": 0, "magnetic_order": "ferrimagnetic"}, "notes_on_the_results": {"notes": ["The face's states suggest that broken B–O bonds are left dangling, and a face that rebonds can have a far lower energy and other band edges.", "The remaining notes are on the crystal's structure and ground state.", "Its opposed Mn moments are equal, as in an antiferromagnet, and it counts as ferrimagnetic only because no symmetry relates their sites."]}, "run_times": {"this_property": ["The learned potential PET-OMat, first guess at the structure, which DFT may not use (37 atoms): 11 s on 4 vCPUs (Intel Xeon).", "The learned potential PET-OMat, screening and relaxations of candidate slabs, 4 runs: from 2.8 min (at most 96 atoms, 1 face) to 17 min (at most 200 atoms, 9 faces) on 16 vCPUs (AMD EPYC), summing to 31 min.", "r²SCAN+U relaxation in a fixed cell, 6 runs (spin-polarised, cell with vacuum): from 21 s (74 atoms, 4 k-points, 6 steps) to 2.6 min (111 atoms, 6 k-points, 8 steps) on 16 vCPUs (AMD EPYC), summing to 7.8 min.", "r²SCAN+U single point, 13 runs (spin-polarised): from 8 s (37 atoms, 36 k-points) to 92 s (111 atoms, 9 k-points, cell with vacuum) on 16 vCPUs, summing to 8.8 min.", "r²SCAN+U single point with band energies, 4 runs (spin-polarised): from 7 s (37 atoms, 18 k-points, bands at 1 k-point) to 5.9 min (111 atoms, 9 k-points, bands at 20 k-points, cell with vacuum) on 16 vCPUs, summing to 11 min.", "r²SCAN+U single point with band energies (37 atoms, 12 k-points, bands at 1 k-point, spin-polarised): 18 s on 4 vCPUs (Intel Xeon).", "HSE06 single point with band energies (37 atoms, 12 k-points, bands at 3 k-points, spin-polarised): 2.0 min on 16 vCPUs (AMD EPYC).", "HSE06 single point, 3 runs (74 atoms, 4 k-points, spin-polarised, cell with vacuum): 1.7 to 3.0 min each on 16 vCPUs (AMD EPYC), summing to 7.1 min.", "Together these used 18 vCPU-hours.", "These runs were for 3 cuts of its faces together."]}}